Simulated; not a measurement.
{"formula": "LaCu2Zn4", "space_group": "I4/mmm", "property": "Bader charges", "method": {"name": "r²SCAN, with Bader's analysis of the density", "program": "our DFT code", "known_error": "In our tests on over 100 crystals, our DFT code's and VASP's mean charges of an element differed by 0.01 e in the median, and by about 0.3 e at most, in perchlorates, where our DFT code's match a calculation with all the electrons."}, "notes": ["A Bader charge is not an oxidation state: in a salt it's usually smaller, and in an alloy it also counts how the atoms share the space.", "Our own script averages the atoms' charges, and gives any maximum of the density on a bond between two like atoms of a non-metal or metalloid to those atoms.", "Electrons between the atoms, as in an electride, count as an atom's unless the density has a maximum there."], "values": {"mean_charges_e": {"La": 1.32, "Cu": -0.2, "Zn": -0.23}, "mean_basin_volumes_Å3": {"La": 20.6, "Cu": 14.8, "Zn": 15.7}}, "structure": {"cell": {"a": 6.645, "c": 5.115}, "sites": [["La", "2a", 0, 0, 0], ["Cu", "4d", 0, 0.5, 0.25], ["Zn", "8h", 0.3087, 0.3087, 0]], "relaxed_in": "r²SCAN", "starting_structure": "a calculated one from the Alexandria database"}, "ground_state": {"method": "r²SCAN", "program": "our DFT code", "energy_above_hull_meV_per_atom": 95, "magnetic_order": "none"}, "run_times": {"this_property": ["Our DFT code, r²SCAN single point with Bader charges (7 atoms, 768 k-points): 31 s on 4 vCPUs (Intel Xeon)."]}}